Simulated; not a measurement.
{"formula": "Ba4AsPCl2", "space_group": "P2/m", "property": "spin–orbit splittings at the band edges", "method": {"name": "r²SCAN with spin–orbit coupling", "program": "dft", "known_error": "In our tests on 11 semiconductors with no atom heavier than tellurium, r²SCAN's split-off energies were typically 5% under the measured ones (in Carrier and Wei, arXiv:cond-mat/0403409), while its gaps are usually too narrow, and its spin splittings have had only one test against measurement (Sakano et al., arXiv:1205.3005)."}, "notes": ["The bands, and so the gap, were made self-consistent with spin–orbit coupling, with no atom moved.", "The crystal has an inversion, which with time reversal keeps every level twofold, so no band's spins are split.", "Coordinates of k are in the reciprocal axes of the conventional cell.", "The remaining notes are on the crystal's structure and ground state.", "The gap in r²SCAN+rVV10 is typically 20 to 30% too narrow, by our tests."], "structure": {"cell": {"a": 8.116, "b": 4.685, "c": 7.911, "beta": 110}, "sites": [["Ba", "2m", 0.2603, 0, 0.7716], ["Ba", "2n", 0.2466, 0.5, 0.2298], ["As", "1a", 0, 0, 0], ["P", "1e", 0.5, 0.5, 0], ["Cl", "1f", 0, 0.5, 0.5], ["Cl", "1g", 0.5, 0, 0.5]], "relaxed_in": "r²SCAN+rVV10", "starting_structure": "a calculated one from the Alexandria database"}, "values": {"r²SCAN_gap_without_the_coupling_eV": 1.3, "r²SCAN_gap_with_the_coupling_eV": 1.28, "valence_top_at": "Γ", "conduction_bottom_at": "zone-boundary point k = (0.5, 0.5, −0.5)", "valence_spin_splitting_meV": 0, "valence_spin_splitting_coefficient_α_eV_Å": 0, "conduction_spin_splitting_meV": 0, "conduction_spin_splitting_coefficient_α_eV_Å": 0}, "ground_state": {"method": "r²SCAN+rVV10", "program": "dft", "energy_above_hull_meV_per_atom": 1, "magnetic_order": "none"}, "notes_on_the_results": {"notes": ["Without the coupling, neither edge is a threefold level that lies clear of the other bands, so no split-off energy is given."]}, "run_times": {"this_property": ["r²SCAN single point, 2 runs (8 atoms): 6 s (32 k-points) and 18 s (128 k-points) on 4 vCPUs (Intel Xeon).", "r²SCAN single point with band energies (8 atoms, 32 k-points, bands at 96 k-points): 10 s on 16 vCPUs (Intel Xeon).", "r²SCAN single point with band energies (8 atoms, 32 k-points, bands at 22 k-points): 11 s on 4 vCPUs (Intel Xeon).", "r²SCAN+SOC single point with band energies (8 atoms, 32 k-points, with a search for the band edges over many further k-points): 13 s on 16 vCPUs (Intel Xeon).", "Together these used 8.5 vCPU-minutes."]}}